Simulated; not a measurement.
{"formula": "Li4NI", "space_group": "Pbcm", "property": "relaxed structure and formation energy", "method": {"name": "r²SCAN", "program": "dft", "known_error": "On compounds other than oxides and halides in our tests, it missed measured formation enthalpies by 0.06 eV per atom and volumes by 1.6% on average. Its competing phases and elements may have used any of our builds. Put on one zero, their energies agreed within 0.13 meV per atom in nine of ten, but about one magnetic run in fifty ended in another state."}, "notes": ["A learned potential took the relaxation's first steps, and DFT finished it. No distortion of lower symmetry was looked for, except any that an order of spins or orbitals brings, so the crystal may be unstable against one.", "The values with spin–orbit coupling rest on a further run, with no atom moved. All the others leave it out.", "The hull is built from a list of measured and predicted phases of these elements, in the same method. Most of those were relaxed by a learned potential and then loosely by DFT, which in a few left the potential's cell as it was.", "A label such as Li1 counts that element's sites, in the structure's order.", "The formation energy is relative to bcc Li, N₂ molecules and solid I₂.", "The gap in r²SCAN is typically 20 to 30% too narrow, by our tests."], "caution": "Some of these results are doubtful; see the notes after them.", "structure": {"cell": {"a": 7.072, "b": 7.913, "c": 7.738}, "sites": [["Li", "4c", 0.0198, 0.25, 0], ["Li", "4d", 0.0341, 0.5062, 0.25], ["Li", "8e", 0.2652, 0.5199, 0.5274], ["N", "4a", 0, 0, 0], ["I", "4d", 0.4805, 0.6613, 0.25]], "relaxed_in": "r²SCAN", "before_relaxation": {"source": "a calculated one from the Alexandria database", "space_group": "Pbcm", "cell": {"a": 7.137, "b": 7.958, "c": 7.779}, "sites": [["Li", "4c", 0.0211, 0.25, 0], ["Li", "4d", 0.0337, 0.5061, 0.25], ["Li", "8e", 0.2674, 0.5209, 0.527], ["N", "4a", 0, 0, 0], ["I", "4d", 0.482, 0.6596, 0.25]]}}, "values": {"formation_energy_eV_per_atom": -0.753, "energy_above_hull_meV_per_atom": 28, "cohesive_energy_eV_per_atom": 2.81, "band_gap_eV": 2.27, "gap_is_direct": true, "least_direct_gap_eV": 2.27, "density_g_per_cm3": 2.59, "volume_Å3_per_atom": 18.04, "magnetic_order": "none", "formation_energy_with_spin_orbit_eV_per_atom": -0.749, "band_gap_with_spin_orbit_eV": 2.27, "least_direct_gap_with_spin_orbit_eV": 2.27, "dimensions_of_bonding": 3, "is_polar": false, "nearest_neighbours_Å": {"Li–N": 1.89, "Li–I": 2.86}, "neighbours": {"Li1": "2 N at 1.98 Å (172° apart)", "Li2": "2 N at 1.95 Å (166° apart), 8 Li at 2.70 to 2.80 Å and 1 I at 3.39 Å", "Li3": "1 N at 1.89 Å, 6 Li (4 at 2.70 to 2.76 and 2 at 3.36 to 3.44 Å) and 3 I (1 at 2.86, 1 at 2.87 and 1 at 3.41 Å) [1 more I at 3.99 Å]", "N": "6 Li (2 at 1.89, 2 at 1.95 and 2 at 1.98 Å) [NLi₆ octahedron]", "I": "7 Li (4 at 2.86 to 2.87 and 3 at 3.39 to 3.41 Å)"}, "lowest_mixture_of_other_formulas": [{"formula": "Li5NI2", "space_group": "Immm", "share_of_atoms": 0.533, "formation_energy_eV_per_atom": -0.941, "structure_is_by_analogy": true}, {"formula": "Li10N3I", "space_group": "P-6m2", "share_of_atoms": 0.467, "formation_energy_eV_per_atom": -0.598, "structure_is_by_analogy": true}], "energy_above_that_mixture_meV_per_atom": 28}, "notes_on_the_results": {"notes": ["Through its 2 N, Li1 shares corners with 10 Li (Li–N–Li 89 to 180°). Through its 2 N and 1 I, Li2 shares edges with 2 Li, and corners with 12 Li (Li–N/I–Li 82 to 180°). Through its 1 N and 3 I, Li3 shares edges with 4 Li, and corners with 15 Li (Li–N/I–Li 82 to 180°).", "Learned potentials relaxed some other structures of this formula and put them higher, and DFT didn't calculate them, so one may still be lower.", "No moments survive from a start with parallel spins.", "The band gap is direct, at Γ. The valence bands are as high at the zone-boundary point k = (0.5, 0, 0), to within 0.01 eV. Here k is in the reciprocal axes of the conventional cell."]}, "run_times": {"relaxation_and_ground_state": ["The learned potential PET-MAD, first guess at the structure, which DFT may not use (24 atoms): 20 s on 4 vCPUs (AMD EPYC).", "r²SCAN single point, 3 runs (24 atoms): from 9 s (3×3×3 k-mesh) to 15 s (96 k-points) on 4 vCPUs (Intel Xeon), summing to 36 s.", "r²SCAN relaxation (24 atoms, 24 k-points, 6 steps): 34 s on 4 vCPUs (Intel Xeon Platinum 8488C).", "r²SCAN single point with band energies, 2 runs (24 atoms, 24 k-points): 16 s (bands at 8 k-points) and 28 s (bands at 35 k-points) on 4 vCPUs (Intel Xeon).", "r²SCAN+SOC single point with band energies (24 atoms, 3×3×3 k-mesh, bands at 11 k-points): 33 s on 4 vCPUs (Intel Xeon 6975P-C).", "Together these used 11 vCPU-minutes."]}}